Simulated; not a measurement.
{"formula": "Mo2C", "space_group": "P-31m", "property": "surface energy and work function", "of": {"face": "(1 0 -1 0)", "terminations": ["Mo2C, with Mo2C at 1.51 Å beneath it as cut", "Mo2C, with Mo2C at 1.51 Å beneath it as cut"]}, "method": {"name": "r²SCAN on a slab", "program": "dft", "known_error": "In our r²SCAN tests, work functions were 0.2 eV too low on average and up to 0.7 (37 faces of 16 crystals), and five elements' mean surface energies within 21% of measurement; compounds' are untested."}, "notes": ["The surface stress is rough: in our test on one face of a metal, it went from 0.8 to 1.9 N/m with the mesh and the thickness.", "The cut breaks 48.4 Mo–Mo (2.93 to 3.01 Å) and 16.1 Mo–C (2.10 to 2.11 Å) bonds per nm², for the two new faces together.", "The slab's two sides end in the same planes, but their atoms may lie differently, so its energy and stress are their means, and any pair of numbers has one for each.", "The slab is bare and stoichiometric. A learned potential (PET-OMat) chose its cut and starting positions, from which r²SCAN relaxed it, with its middle held. A reconstruction may have been missed, and no other thickness was tried."], "structure": {"cell": {"a": 5.216, "c": 4.751}, "sites": [["Mo", "6k", 0.3334, 0, 0.2481], ["C", "1a", 0, 0, 0], ["C", "2d", "1/3", "2/3", 0.5]], "relaxed_in": "r²SCAN", "starting_structure": "a calculated one from the Open Quantum Materials Database", "slab": {"atoms": 27, "thickness_A": 13.6, "surface_cell": {"a": 4.75, "b": 5.22, "gamma": 90.0}}}, "values": {"mean_surface_energy_J_per_m2": 3.15, "work_function_eV": [4.31, 4.07], "mean_tensile_surface_stress_averaged_over_directions_N_per_m": 1.4, "outer_atoms_move_out_from_slab_middle_A": [{"C": 0.05, "Mo": -0.12}, {"Mo": -0.23, "C": 0.06}]}, "measured": ["Measured on Mo2C (phase not stated): work function 4.74 eV."], "ground_state": {"method": "r²SCAN", "program": "dft", "energy_above_hull_meV_per_atom": 19, "magnetic_order": "none"}, "notes_on_the_results": {"notes": ["Another cut of this face gives 3.09 J/m².", "The remaining notes are on the crystal's structure and ground state.", "The crystal lies 19 meV per atom above another structure of this formula, one from the Materials Project in space group Pbcn."]}, "run_times": {"this_property": ["The learned potential PET-OMat, screening and relaxations of candidate slabs, 3 runs (at most 112 atoms): from 44 s (1 face) to 3.0 min (12 faces) on 16 vCPUs, summing to 4.6 min.", "r²SCAN relaxation in a fixed cell, 6 runs (cell with vacuum): from 55 s (27 atoms, 49 k-points, 5 steps) to 24 min (90 atoms, 18 k-points, 8 steps) on 16 vCPUs (AMD EPYC), summing to 40 min.", "r²SCAN single point, 12 runs: from 8 s (9 atoms, 1,694 k-points) to 5.3 min (90 atoms, 32 k-points, cell with vacuum) on 16 vCPUs, summing to 18 min.", "Together these used 17 vCPU-hours.", "These runs were for 6 cuts of its faces together."]}}